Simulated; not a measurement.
{"formula": "Sc2Mg", "space_group": "I4/mmm", "property": "electric field gradients and quadrupole couplings", "method": {"name": "r²SCAN", "program": "dft", "known_error": "In our tests on 74 crystals, none a known magnet or with a U, 83 quadrupole couplings lay typically 10% from the measured ones, but small ones can be far off, and in four salts with nearly degenerate d orbitals Fe's Mössbauer splittings were mostly 1.6 to 3 times too large."}, "notes": ["The gradients are for atoms at rest. Vzz is the tensor's principal value of largest size. A coupling is the size of eQVzz/h, for the isotope's tabulated quadrupole moment Q (Stone, IAEA, INDC(NDS)-0833, 2021).", "The gradients are those of the magnetic state, whose order, uneven filling of the orbitals or slight distortion can give a site a gradient or an asymmetry that the structure's symmetry forbids. Where it makes a site's atoms differ, the largest is given. An NQR line leaves out the hyperfine field of that order, which would split it.", "The remaining notes are on the crystal's structure and ground state.", "r²SCAN can give a metal moments that are too large, or that the real one lacks, and can choose the wrong order."], "caution": "Some of these results are doubtful; see the notes after them.", "values": {"sites": {"Sc": {"Vzz_1e21_V_per_m2": 0.47, "asymmetry": 0.0, "Vzz_axis": "along c", "isotope": "45Sc", "quadrupole_coupling_size_MHz": 2.51, "highest_NQR_line_MHz": 0.539}, "Mg": {"Vzz_1e21_V_per_m2": -0.44, "asymmetry": 0.0, "isotope": "25Mg", "quadrupole_coupling_size_MHz": 2.11, "highest_NQR_line_MHz": 0.634}}}, "structure": {"cell": {"a": 3.318, "c": 13.139}, "sites": [["Sc", "4e", 0, 0, 0.3334], ["Mg", "2a", 0, 0, 0]], "relaxed_in": "r²SCAN", "starting_structure": "a calculated one from the Alexandria database"}, "ground_state": {"method": "r²SCAN", "program": "dft", "energy_above_hull_meV_per_atom": 0, "magnetic_order": "ferromagnetic"}, "notes_on_the_results": {"notes": ["At Mg, a coarser mesh of k-points may change the gradient by up to a quarter, or by 0.04 × 10²¹ V/m² where it is small."]}, "run_times": {"this_property": ["r²SCAN single point with electric field gradients, 2 runs (3 atoms, spin-polarised): 19 s (6,561 k-points) and 45 s (13,824 k-points) on 16 vCPUs (AMD EPYC)."]}}